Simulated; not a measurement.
{"material": "amorphous Mo₄₄B₄₀Co₁₀W₆", "nominal_atomic_percent": {"B": 40.0, "Co": 10.0, "Mo": 44.0, "W": 6.0}, "how_its_cells_were_made": "The learned potential PET-OMat-S 1.0 cooled 6 melts of about 100 atoms (starting temperature 3500 to 3800 K) at 96 to 100 K/ps, with its pressure corrected to DFT's, to 45% of their starting temperature, and then to 300 K in a few ps. VASP, in r²SCAN at one k-point, with collinear spin from a ferromagnetic start, then relaxed each glass's atoms and volume at 0 K. So fast a quench leaves more disorder than a real glass has, and the composition may really crystallise or unmix.", "cell": "Number 2 of 6. One cell's values scatter about the glass's.", "atoms_in_the_cell": {"B": 40, "Co": 10, "Mo": 44, "W": 6}, "structure": {"method": "A learned potential's quench, relaxed in r²SCAN by VASP.", "cubic_cell_side_angstrom": 10.418, "positions_angstrom": {"B": [[8.05, 1.63, 7.38], [6.24, 4.51, 6.24], [4.6, 9.24, 7.91], [5.49, 0.48, 0.21], [1.37, 9.46, 3.25], [8.59, 0.26, 0.78], [3.04, 10.35, 3.13], [8.6, 7.92, 5.93], [0.87, 2.48, 7.02], [4.88, 7.09, 4.33], [0.37, 5.38, 0.61], [3.02, 5.21, 8.2], [5.46, 9.71, 6.5], [9.7, 7.15, 4.71], [5.38, 3.72, 4.76], [7.58, 6.59, 1.96], [8.13, 0.03, 4.01], [0.79, 7.79, 3.47], [6.66, 1.03, 4.14], [1.65, 8.16, 5.09], [4.96, 6.81, 10.4], [1.58, 9.08, 9.63], [1.9, 2.4, 1.54], [10.15, 5.4, 4.88], [9.43, 1.02, 4.7], [3.48, 5.81, 9.92], [9.53, 9.13, 7.25], [8.19, 4.34, 2.65], [3.1, 1.43, 2.3], [6.42, 9.11, 7.85], [5.72, 0.94, 5.81], [6.37, 5.68, 7.7], [6.27, 3.84, 0.35], [4.0, 5.95, 3.36], [10.11, 9.9, 0.18], [8.71, 4.43, 4.24], [3.62, 2.0, 8.98], [6.86, 4.98, 1.69], [1.37, 0.97, 6.07], [2.52, 6.59, 7.11]], "Co": [[4.36, 10.0, 1.68], [2.73, 3.15, 7.72], [9.39, 6.38, 9.97], [10.11, 8.48, 9.13], [9.28, 2.06, 8.98], [2.48, 2.69, 5.46], [4.92, 2.8, 6.5], [2.41, 10.07, 4.97], [9.95, 0.86, 6.87], [9.33, 3.24, 7.05]], "Mo": [[1.49, 9.25, 7.37], [6.54, 5.47, 3.92], [3.57, 10.25, 9.53], [0.1, 7.05, 6.83], [1.5, 6.61, 9.26], [7.21, 1.82, 0.15], [1.81, 10.42, 1.11], [7.82, 8.22, 3.8], [2.07, 5.91, 1.95], [5.9, 0.98, 8.29], [6.34, 7.35, 6.01], [8.36, 5.39, 6.27], [8.6, 1.96, 2.82], [9.74, 9.94, 2.51], [7.39, 2.73, 5.45], [1.17, 4.76, 6.82], [7.63, 10.07, 6.15], [8.64, 4.06, 0.52], [3.13, 8.12, 3.18], [10.23, 9.41, 5.08], [4.41, 1.62, 4.06], [10.36, 4.27, 9.01], [3.1, 3.72, 3.05], [4.82, 4.01, 8.98], [3.72, 8.14, 6.01], [6.85, 5.98, 10.03], [1.85, 5.94, 4.6], [10.29, 1.78, 0.7], [7.97, 7.54, 8.16], [4.07, 5.21, 5.88], [10.39, 3.04, 4.97], [4.6, 5.06, 1.28], [1.16, 1.35, 3.48], [7.28, 3.65, 8.32], [6.78, 10.31, 2.09], [5.21, 9.53, 4.24], [2.2, 3.95, 10.33], [8.37, 10.26, 8.92], [6.19, 3.03, 2.63], [0.6, 7.94, 1.07], [4.33, 2.24, 0.7], [9.64, 6.36, 2.67], [4.58, 6.94, 8.25], [5.6, 7.54, 2.04]], "W": [[8.27, 8.37, 0.76], [0.23, 3.93, 2.49], [1.37, 1.14, 8.82], [3.63, 0.69, 6.83], [5.89, 8.86, 10.0], [3.26, 7.94, 0.44]]}}, "density": {"method": "The volume that VASP's r²SCAN gave after the learned potential's quench.", "known_error": "Against 31 measured amorphous metals it was 3% high on average, and its root-mean-square error in a change was 9%.", "g_per_cm3": 9.32}}